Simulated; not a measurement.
{"material": "amorphous Ca₀.₇Al₀.₃O₁.₁₅ on 4H-SiC", "family": "amorphous insulators on GaN and silicon carbide", "design": {"channel": "4H-SiC", "host": "Ca", "guest": "Al", "share": 0.3, "nitrogen": 0}, "what": "one periodic stack of amorphous Ca₀.₇Al₀.₃O₁.₁₅ and 4H-SiC(0001), with two interfaces", "formula": "Al16Ca37C120H24O73Si120", "method": "Quenched from the melt with the learned potential PET-MAD, and partly relaxed in r²SCAN with the channel's inner planes held. The barriers use this stack's line-up, HSE06 edges for the channel, and dielectric-dependent PBE0 edges for the vibrating glass. The channel is two mirrored halves, whose backs are capped with hydrogen and face each other across a gap.", "check_against_measurements": {"summary": "Barriers for holes were compared with 18 photoemission values from three groups, mostly of simple oxides on GaN. A change of insulator within one group's values was 0.63 eV off, against 1.03 eV for predicting no change, but among the metal oxides alone it was hardly better than predicting no change. Barriers for electrons failed the same check (1.6 eV off, no better than no change), and oxynitrides, the interface's own dipole and the other properties are unchecked.", "properties": {"barrier for holes": {"bar": "missed, with an error in a change of 0.63 eV, where 0.5 was allowed and predicting no change gives 1.03", "least_change_taken_as_resolved": "0.65 eV"}}, "failed": {"barrier for electrons": "an error in a change of 1.63 eV, against a bar of 0.50 and 1.60 for predicting no change"}}, "known_limit": "Against 12 measured cases on GaN and SiC, ten of this method's conduction edges were within about 0.8 eV, as often high as low. MgO's was about 3 eV too low, and that of an oxide of Al and Ti 1.5 eV too high. So a change in the barrier for electrons between insulators was no better than predicting none.", "caveats": ["By our own rule, a cell is partly crystallised if its cations' strongest Bragg peak is over half a perfect crystal's. Glassy ones have 0.15 to 0.4 of it, and some lie between.", "The hybrid's gaps of these glasses can miss those of real films by about 2 eV either way. Silica's is 9.9 eV against a measured 8.9 (Afanas'ev and Stesmans, 2000), and MgO's barriers on GaN are 2.3 eV for holes and 0.1 for electrons, against a measured 1.2 and 2.8 (Supardan and colleagues, 2019)."], "quench_ps": 13.8, "partly_crystallised": false, "strongest_bragg_peak_of_the_cations": 0.171, "barriers_ev": {"electrons": 0.637, "holes": 1.92}, "r2scan_gap_at_one_k_point_ev": 1.955, "largest_force_left_ev_angstrom": 0.071, "structure_from_learned_potential": {"lattice_angstrom": [[9.228, 5.328, 0.0], [-9.228, 5.328, 0.0], [0.0, 0.0, 50.949]], "sites_fractional": [["Si", 0.0042, 0.5022, 0.5389], ["Si", 0.1667, 0.8316, 0.5388], ["Si", 0.0037, 0.0095, 0.5385], ["Si", 0.1669, 0.3318, 0.5382], ["Si", 0.3296, 0.6708, 0.5387], ["Si", 0.3332, 0.1674, 0.5377], ["Si", 0.5006, 0.5013, 0.5389], ["Si", 0.6688, 0.8355, 0.5386], ["Si", 0.5041, 0.0018, 0.5396], ["Si", 0.6662, 0.3332, 0.539], ["Si", 0.8335, 0.6672, 0.5305], ["Si", 0.8338, 0.1696, 0.5393], ["C", 0.1646, 0.6678, 0.525], ["C", 0.3336, 0.9996, 0.5265], ["C", 0.1688, 0.1688, 0.5248], ["C", 0.3336, 0.5022, 0.5267], ["C", 0.5009, 0.8338, 0.5262], ["C", 0.5004, 0.3347, 0.526], ["C", 0.6662, 0.667, 0.5253], ["C", 0.8349, 0.0029, 0.5261], ["C", 0.668, 0.1689, 0.5259], ["C", 0.8353, 0.5002, 0.5259], ["C", 0.0009, 0.8376, 0.5265], ["C", 0.0015, 0.3351, 0.5262], ["Si", 0.1667, 0.6668, 0.4885], ["Si", 0.3339, 0.9997, 0.4891], ["Si", 0.167, 0.1674, 0.4882], ["Si", 0.333, 0.5002, 0.4891], ["Si", 0.5, 0.8338, 0.4891], ["Si", 0.4995, 0.333, 0.4888], ["Si", 0.6655, 0.6666, 0.4878], ["Si", 0.8335, 0.0012, 0.4889], ["Si", 0.6665, 0.1665, 0.489], ["Si", 0.8337, 0.4989, 0.488], ["Si", 0.001, 0.835, 0.4881], ["Si", 0.0004, 0.3336, 0.4889], ["C", 0.1667, 0.5, 0.4762], ["C", 0.3333, 0.8333, 0.4762], ["C", 0.1667, 1.0, 0.4762], ["C", 0.3333, 0.3333, 0.4762], ["C", 0.5, 0.6667, 0.4762], ["C", 0.5, 0.1667, 0.4762], ["C", 0.6667, 0.5, 0.4762], ["C", 0.8333, 0.8333, 0.4762], ["C", 0.6667, 1.0, 0.4762], ["C", 0.8333, 0.3333, 0.4762], ["C", 0.0, 0.6667, 0.4762], ["C", 0.0, 0.1667, 0.4762], ["Si", 0.1667, 0.5, 0.439], ["Si", 0.3333, 0.8333, 0.439], ["Si", 0.1667, 1.0, 0.439], ["Si", 0.3333, 0.3333, 0.439], ["Si", 0.5, 0.6667, 0.439], ["Si", 0.5, 0.1667, 0.439], ["Si", 0.6667, 0.5, 0.439], ["Si", 0.8333, 0.8333, 0.439], ["Si", 0.6667, 1.0, 0.439], ["Si", 0.8333, 0.3333, 0.439], ["Si", 0.0, 0.6667, 0.439], ["Si", 0.0, 0.1667, 0.439], ["C", 0.1667, 0.6667, 0.4267], ["C", 0.3333, 0.0, 0.4267], ["C", 0.1667, 0.1667, 0.4267], ["C", 0.3333, 0.5, 0.4267], ["C", 0.5, 0.8333, 0.4267], ["C", 0.5, 0.3333, 0.4267], ["C", 0.6667, 0.6667, 0.4267], ["C", 0.8333, 0.0, 0.4267], ["C", 0.6667, 0.1667, 0.4267], ["C", 0.8333, 0.5, 0.4267], ["C", 0.0, 0.8333, 0.4267], ["C", 0.0, 0.3333, 0.4267], ["Si", 0.1667, 0.6667, 0.3896], ["Si", 0.3333, 0.0, 0.3896], ["Si", 0.1667, 0.1667, 0.3896], ["Si", 0.3333, 0.5, 0.3896], ["Si", 0.5, 0.8333, 0.3896], ["Si", 0.5, 0.3333, 0.3896], ["Si", 0.6667, 0.6667, 0.3896], ["Si", 0.8333, 0.0, 0.3896], ["Si", 0.6667, 0.1667, 0.3896], ["Si", 0.8333, 0.5, 0.3896], ["Si", 0.0, 0.8333, 0.3896], ["Si", 0.0, 0.3333, 0.3896], ["C", 1.0, 0.5, 0.3774], ["C", 0.1667, 0.8333, 0.3774], ["C", 0.0, 0.0, 0.3774], ["C", 0.1667, 0.3333, 0.3774], ["C", 0.3333, 0.6667, 0.3774], ["C", 0.3333, 0.1667, 0.3774], ["C", 0.5, 0.5, 0.3774], ["C", 0.6667, 0.8333, 0.3774], ["C", 0.5, 1.0, 0.3774], ["C", 0.6667, 0.3333, 0.3774], ["C", 0.8333, 0.6667, 0.3774], ["C", 0.8333, 0.1667, 0.3774], ["Si", 1.0, 0.5, 0.3402], ["Si", 0.1667, 0.8333, 0.3402], ["Si", 0.0, 0.0, 0.3402], ["Si", 0.1667, 0.3333, 0.3402], ["Si", 0.3333, 0.6667, 0.3402], ["Si", 0.3333, 0.1667, 0.3402], ["Si", 0.5, 0.5, 0.3402], ["Si", 0.6667, 0.8333, 0.3402], ["Si", 0.5, 1.0, 0.3402], ["Si", 0.6667, 0.3333, 0.3402], ["Si", 0.8333, 0.6667, 0.3402], ["Si", 0.8333, 0.1667, 0.3402], ["C", 0.1667, 0.6667, 0.3278], ["C", 0.3333, 0.0, 0.3278], ["C", 0.1667, 0.1667, 0.3278], ["C", 0.3333, 0.5, 0.3278], ["C", 0.5, 0.8333, 0.3278], ["C", 0.5, 0.3333, 0.3278], ["C", 0.6667, 0.6667, 0.3278], ["C", 0.8333, 0.0, 0.3278], ["C", 0.6667, 0.1667, 0.3278], ["C", 0.8333, 0.5, 0.3278], ["C", 0.0, 0.8333, 0.3278], ["C", 0.0, 0.3333, 0.3278], ["H", 0.1667, 0.6667, 0.3068], ["H", 0.3333, 0.0, 0.3068], ["H", 0.1667, 0.1667, 0.3068], ["H", 0.3333, 0.5, 0.3068], ["H", 0.5, 0.8333, 0.3068], ["H", 0.5, 0.3333, 0.3068], ["H", 0.6667, 0.6667, 0.3068], ["H", 0.8333, 0.0, 0.3068], ["H", 0.6667, 0.1667, 0.3068], ["H", 0.8333, 0.5, 0.3068], ["H", 0.0, 0.8333, 0.3068], ["H", 0.0, 0.3333, 0.3068], ["Si", 0.9996, 0.5039, 0.0003], ["Si", 0.1696, 0.836, 0.9993], ["Si", 0.0001, 0.0013, 0.9981], ["Si", 0.1651, 0.3332, 0.0005], ["Si", 0.3306, 0.6653, 0.9999], ["Si", 0.3351, 0.1686, 0.9965], ["Si", 0.4997, 0.4988, 0.0007], ["Si", 0.6656, 0.835, 0.0069], ["Si", 0.5002, 0.0045, 0.9998], ["Si", 0.671, 0.3397, 0.9985], ["Si", 0.837, 0.6724, 0.9977], ["Si", 0.8325, 0.1719, 0.9996], ["C", 0.1678, 0.6682, 0.0124], ["C", 0.335, 0.0039, 0.0119], ["C", 0.1676, 0.168, 0.0112], ["C", 0.3325, 0.4999, 0.0126], ["C", 0.4974, 0.8337, 0.0122], ["C", 0.5008, 0.3338, 0.0116], ["C", 0.6675, 0.6681, 0.012], ["C", 0.8328, 0.0037, 0.0116], ["C", 0.6678, 0.1699, 0.0121], ["C", 0.8348, 0.5058, 0.0121], ["C", 0.0011, 0.8362, 0.0117], ["C", 0.9992, 0.3341, 0.0123], ["Si", 0.1665, 0.6669, 0.0493], ["Si", 0.3335, 0.0016, 0.0488], ["Si", 0.1677, 0.1666, 0.0486], ["Si", 0.3325, 0.4992, 0.0496], ["Si", 0.4986, 0.8333, 0.0501], ["Si", 0.4995, 0.3323, 0.0488], ["Si", 0.6673, 0.6661, 0.0499], ["Si", 0.8341, 0.0015, 0.0498], ["Si", 0.6669, 0.168, 0.0491], ["Si", 0.8338, 0.5015, 0.049], ["Si", 0.0007, 0.8337, 0.0487], ["Si", 0.9996, 0.3334, 0.0495], ["C", 0.1667, 0.5, 0.0617], ["C", 0.3333, 0.8333, 0.0617], ["C", 0.1667, 1.0, 0.0617], ["C", 0.3333, 0.3333, 0.0617], ["C", 0.5, 0.6667, 0.0617], ["C", 0.5, 0.1667, 0.0617], ["C", 0.6667, 0.5, 0.0617], ["C", 0.8333, 0.8333, 0.0617], ["C", 0.6667, 1.0, 0.0617], ["C", 0.8333, 0.3333, 0.0617], ["C", 0.0, 0.6667, 0.0617], ["C", 0.0, 0.1667, 0.0617], ["Si", 0.1667, 0.5, 0.0988], ["Si", 0.3333, 0.8333, 0.0988], ["Si", 0.1667, 1.0, 0.0988], ["Si", 0.3333, 0.3333, 0.0988], ["Si", 0.5, 0.6667, 0.0988], ["Si", 0.5, 0.1667, 0.0988], ["Si", 0.6667, 0.5, 0.0988], ["Si", 0.8333, 0.8333, 0.0988], ["Si", 0.6667, 1.0, 0.0988], ["Si", 0.8333, 0.3333, 0.0988], ["Si", 0.0, 0.6667, 0.0988], ["Si", 0.0, 0.1667, 0.0988], ["C", 0.1667, 0.6667, 0.1112], ["C", 0.3333, 0.0, 0.1112], ["C", 0.1667, 0.1667, 0.1112], ["C", 0.3333, 0.5, 0.1112], ["C", 0.5, 0.8333, 0.1112], ["C", 0.5, 0.3333, 0.1112], ["C", 0.6667, 0.6667, 0.1112], ["C", 0.8333, 0.0, 0.1112], ["C", 0.6667, 0.1667, 0.1112], ["C", 0.8333, 0.5, 0.1112], ["C", 0.0, 0.8333, 0.1112], ["C", 0.0, 0.3333, 0.1112], ["Si", 0.1667, 0.6667, 0.1483], ["Si", 0.3333, 0.0, 0.1483], ["Si", 0.1667, 0.1667, 0.1483], ["Si", 0.3333, 0.5, 0.1483], ["Si", 0.5, 0.8333, 0.1483], ["Si", 0.5, 0.3333, 0.1483], ["Si", 0.6667, 0.6667, 0.1483], ["Si", 0.8333, 0.0, 0.1483], ["Si", 0.6667, 0.1667, 0.1483], ["Si", 0.8333, 0.5, 0.1483], ["Si", 0.0, 0.8333, 0.1483], ["Si", 0.0, 0.3333, 0.1483], ["C", 1.0, 0.5, 0.1605], ["C", 0.1667, 0.8333, 0.1605], ["C", 0.0, 0.0, 0.1605], ["C", 0.1667, 0.3333, 0.1605], ["C", 0.3333, 0.6667, 0.1605], ["C", 0.3333, 0.1667, 0.1605], ["C", 0.5, 0.5, 0.1605], ["C", 0.6667, 0.8333, 0.1605], ["C", 0.5, 1.0, 0.1605], ["C", 0.6667, 0.3333, 0.1605], ["C", 0.8333, 0.6667, 0.1605], ["C", 0.8333, 0.1667, 0.1605], ["Si", 1.0, 0.5, 0.1977], ["Si", 0.1667, 0.8333, 0.1977], ["Si", 0.0, 0.0, 0.1977], ["Si", 0.1667, 0.3333, 0.1977], ["Si", 0.3333, 0.6667, 0.1977], ["Si", 0.3333, 0.1667, 0.1977], ["Si", 0.5, 0.5, 0.1977], ["Si", 0.6667, 0.8333, 0.1977], ["Si", 0.5, 1.0, 0.1977], ["Si", 0.6667, 0.3333, 0.1977], ["Si", 0.8333, 0.6667, 0.1977], ["Si", 0.8333, 0.1667, 0.1977], ["C", 0.1667, 0.6667, 0.2101], ["C", 0.3333, 0.0, 0.2101], ["C", 0.1667, 0.1667, 0.2101], ["C", 0.3333, 0.5, 0.2101], ["C", 0.5, 0.8333, 0.2101], ["C", 0.5, 0.3333, 0.2101], ["C", 0.6667, 0.6667, 0.2101], ["C", 0.8333, 0.0, 0.2101], ["C", 0.6667, 0.1667, 0.2101], ["C", 0.8333, 0.5, 0.2101], ["C", 0.0, 0.8333, 0.2101], ["C", 0.0, 0.3333, 0.2101], ["H", 0.1667, 0.6667, 0.2311], ["H", 0.3333, 0.0, 0.2311], ["H", 0.1667, 0.1667, 0.2311], ["H", 0.3333, 0.5, 0.2311], ["H", 0.5, 0.8333, 0.2311], ["H", 0.5, 0.3333, 0.2311], ["H", 0.6667, 0.6667, 0.2311], ["H", 0.8333, 0.0, 0.2311], ["H", 0.6667, 0.1667, 0.2311], ["H", 0.8333, 0.5, 0.2311], ["H", 0.0, 0.8333, 0.2311], ["H", 0.0, 0.3333, 0.2311], ["O", 0.1537, 0.8183, 0.5707], ["O", 0.5809, 0.9282, 0.7088], ["O", 0.0119, 0.4833, 0.7493], ["O", 0.7624, 0.9998, 0.7802], ["O", 0.5746, 0.1501, 0.6801], ["Ca", 0.2356, 0.5184, 0.8955], ["Ca", 0.2508, 0.5776, 0.7459], ["Ca", 0.6134, 0.5939, 0.8702], ["O", 0.9983, 0.6677, 0.6115], ["O", 0.0436, 0.2599, 0.644], ["O", 0.7785, 0.2545, 0.6334], ["O", 0.6174, 0.1448, 0.9213], ["Al", 0.5764, 0.5821, 0.7608], ["Ca", 0.5478, 0.312, 0.9344], ["O", 0.7495, 0.231, 0.7266], ["O", 0.4521, 0.3751, 0.8085], ["O", 0.2842, 0.7964, 0.6163], ["Al", 0.9081, 0.2836, 0.6581], ["O", 0.6349, 0.8338, 0.8648], ["O", 0.1437, 0.5217, 0.6167], ["O", 0.678, 0.516, 0.6226], ["O", 0.4747, 0.4301, 0.7383], ["Ca", 0.3501, 0.886, 0.6979], ["O", 0.5105, 0.9979, 0.9683], ["Ca", 0.6532, 0.5386, 0.6643], ["O", 0.8303, 0.1328, 0.6803], ["O", 0.1457, 0.039, 0.617], ["O", 0.3352, 0.1689, 0.9647], ["Ca", 0.4695, 0.2535, 0.7757], ["O", 0.6233, 0.6693, 0.8186], ["Ca", 0.3011, 0.1835, 0.6507], ["Ca", 0.5082, 0.3404, 0.5982], ["Al", 0.6348, 0.5146, 0.813], ["O", 0.33, 0.7229, 0.6671], ["Al", 0.2938, 0.9494, 0.7565], ["O", 0.0608, 0.66, 0.8177], ["O", 0.4678, 0.6597, 0.6303], ["Al", 0.4078, 0.7845, 0.6362], ["Ca", 0.6608, 0.8853, 0.8192], ["O", 0.3756, 0.5527, 0.86], ["Ca", 0.9697, 0.8475, 0.5989], ["O", 0.7441, 0.5358, 0.705], ["Al", 0.1468, 0.6636, 0.5929], ["Ca", 0.1001, 0.6632, 0.6493], ["Ca", 0.2187, 0.1946, 0.7206], ["O", 0.418, 0.7917, 0.8289], ["Al", 0.1873, 0.1713, 0.5906], ["O", 0.3077, 0.8081, 0.7404], ["O", 0.443, 0.6273, 0.7711], ["Ca", 0.9123, 0.5868, 0.9335], ["Ca", 0.306, 0.8041, 0.9344], ["O", 0.5625, 0.9594, 0.6391], ["Ca", 0.9624, 0.0267, 0.6513], ["O", 0.1066, 0.7818, 0.6855], ["Ca", 0.6562, 0.691, 0.9379], ["Ca", 0.5631, 0.8734, 0.7532], ["O", 0.0213, 0.1674, 0.7422], ["Ca", 0.2724, 0.8654, 0.812], ["Ca", 0.9681, 0.5863, 0.7119], ["O", 0.0283, 0.0293, 0.5702], ["O", 0.6645, 0.9147, 0.9352], ["O", 0.3757, 0.7776, 0.89], ["Al", 0.433, 0.4832, 0.707], ["Ca", 0.6367, 0.8436, 0.6715], ["O", 0.1004, 0.7795, 0.9164], ["O", 0.1782, 0.8336, 0.9681], ["Ca", 0.0038, 0.3058, 0.6008], ["Al", 0.5958, 0.1369, 0.6456], ["O", 0.3029, 0.6712, 0.57], ["Al", 0.7549, 0.7076, 0.7125], ["O", 0.9477, 0.8041, 0.7251], ["O", 0.1272, 0.8833, 0.7739], ["O", 0.9993, 0.4933, 0.9685], ["O", 0.3551, 0.1051, 0.7356], ["Ca", 0.6869, 0.9958, 0.5976], ["Ca", 0.002, 0.3123, 0.7123], ["O", 0.573, 0.6474, 0.6958], ["O", 0.9885, 0.445, 0.6763], ["Ca", 0.3312, 0.5189, 0.5948], ["O", 0.8376, 0.1729, 0.571], ["Al", 0.0004, 0.3486, 0.9517], ["O", 0.0079, 0.5066, 0.571], ["O", 0.4273, 0.3569, 0.6836], ["O", 0.5099, 0.5136, 0.5706], ["O", 0.3348, 0.6549, 0.9677], ["O", 0.5118, 0.0039, 0.5711], ["Ca", 0.8689, 0.2236, 0.7638], ["Al", 0.6633, 0.0689, 0.9474], ["Ca", 0.1265, 0.9672, 0.9418], ["O", 0.2967, 0.3164, 0.6144], ["O", 0.6908, 0.5257, 0.7789], ["O", 0.3918, 0.5278, 0.9228], ["O", 0.8033, 0.8942, 0.6222], ["Al", 0.3376, 0.5005, 0.9545], ["O", 0.2528, 0.4456, 0.7091], ["Al", 0.0196, 0.8763, 0.6938], ["O", 0.1638, 0.3538, 0.9671], ["Ca", 0.5748, 0.3016, 0.7138], ["Ca", 0.2484, 0.4759, 0.6558], ["O", 0.8251, 0.6769, 0.9663], ["Ca", 0.9665, 0.6392, 0.7779], ["Ca", 0.6475, 0.6856, 0.6044], ["O", 0.1668, 0.3146, 0.5706], ["O", 0.4736, 0.1668, 0.6286], ["O", 0.6767, 0.8279, 0.5699], ["Ca", 0.9259, 0.9384, 0.7594], ["O", 0.839, 0.816, 0.6811], ["O", 0.6994, 0.5505, 0.9102], ["Ca", 0.9468, 0.6002, 0.8534], ["O", 0.9886, 0.0057, 0.9672], ["O", 0.3263, 0.1686, 0.5702], ["Al", 0.4418, 0.7421, 0.8608], ["O", 0.6968, 0.7417, 0.7437], ["Ca", 0.8236, 0.4507, 0.6041], ["Al", 0.6856, 0.1081, 0.7008], ["Ca", 0.3816, 0.547, 0.8146], ["O", 0.1274, 0.0574, 0.6844], ["O", 0.8393, 0.1854, 0.9662], ["O", 0.6825, 0.3445, 0.9674], ["O", 0.429, 0.0229, 0.7816], ["O", 0.4917, 0.5044, 0.9687], ["O", 0.7304, 0.5112, 0.8408], ["Ca", 0.3402, 0.9964, 0.5971], ["O", 0.0298, 0.4036, 0.9199], ["Ca", 0.6152, 0.968, 0.8961], ["O", 0.6737, 0.3469, 0.5703]]}, "structure_after_r2scan": {"lattice_angstrom": [[9.228, 5.328, 0.0], [-9.228, 5.328, 0.0], [0.0, 0.0, 50.949]], "sites_fractional": [["Si", 0.0037, 0.4999, 0.5388], ["Si", 0.1664, 0.8291, 0.5388], ["Si", 0.0031, 0.0074, 0.5385], ["Si", 0.1665, 0.3291, 0.5381], ["Si", 0.3291, 0.6689, 0.5387], ["Si", 0.3335, 0.1653, 0.5377], ["Si", 0.501, 0.4985, 0.5389], ["Si", 0.668, 0.832, 0.5385], ["Si", 0.5041, 0.9998, 0.5395], ["Si", 0.6659, 0.3317, 0.5391], ["Si", 0.833, 0.6653, 0.5306], ["Si", 0.8329, 0.1673, 0.5395], ["C", 0.1643, 0.6659, 0.525], ["C", 0.3335, 0.9977, 0.5266], ["C", 0.1689, 0.1667, 0.5248], ["C", 0.3335, 0.5006, 0.527], ["C", 0.5005, 0.8318, 0.5262], ["C", 0.5002, 0.3325, 0.526], ["C", 0.6657, 0.6646, 0.5251], ["C", 0.8341, 0.0007, 0.5262], ["C", 0.6677, 0.1674, 0.5261], ["C", 0.8349, 0.4985, 0.5259], ["C", 0.0008, 0.8357, 0.5266], ["C", 0.0009, 0.3327, 0.5263], ["Si", 0.1667, 0.6665, 0.4885], ["Si", 0.3339, 0.9993, 0.4892], ["Si", 0.1669, 0.1671, 0.4883], ["Si", 0.333, 0.4998, 0.4893], ["Si", 0.5001, 0.8335, 0.4891], ["Si", 0.4994, 0.3325, 0.4889], ["Si", 0.6655, 0.6661, 0.4877], ["Si", 0.8334, 0.0009, 0.4891], ["Si", 0.6664, 0.1663, 0.4891], ["Si", 0.8336, 0.4988, 0.488], ["Si", 0.0007, 0.8345, 0.4881], ["Si", 0.0004, 0.3332, 0.4891], ["C", 0.1667, 0.5, 0.4762], ["C", 0.3333, 0.8333, 0.4762], ["C", 0.1667, 1.0, 0.4762], ["C", 0.3333, 0.3333, 0.4762], ["C", 0.5, 0.6667, 0.4762], ["C", 0.5, 0.1667, 0.4762], ["C", 0.6667, 0.5, 0.4762], ["C", 0.8333, 0.8333, 0.4762], ["C", 0.6667, 1.0, 0.4762], ["C", 0.8333, 0.3333, 0.4762], ["C", 0.0, 0.6667, 0.4762], ["C", 0.0, 0.1667, 0.4762], ["Si", 0.1667, 0.5, 0.439], ["Si", 0.3333, 0.8333, 0.439], ["Si", 0.1667, 1.0, 0.439], ["Si", 0.3333, 0.3333, 0.439], ["Si", 0.5, 0.6667, 0.439], ["Si", 0.5, 0.1667, 0.439], ["Si", 0.6667, 0.5, 0.439], ["Si", 0.8333, 0.8333, 0.439], ["Si", 0.6667, 1.0, 0.439], ["Si", 0.8333, 0.3333, 0.439], ["Si", 0.0, 0.6667, 0.439], ["Si", 0.0, 0.1667, 0.439], ["C", 0.1667, 0.6667, 0.4267], ["C", 0.3333, 0.0, 0.4267], ["C", 0.1667, 0.1667, 0.4267], ["C", 0.3333, 0.5, 0.4267], ["C", 0.5, 0.8333, 0.4267], ["C", 0.5, 0.3333, 0.4267], ["C", 0.6667, 0.6667, 0.4267], ["C", 0.8333, 0.0, 0.4267], ["C", 0.6667, 0.1667, 0.4267], ["C", 0.8333, 0.5, 0.4267], ["C", 0.0, 0.8333, 0.4267], ["C", 0.0, 0.3333, 0.4267], ["Si", 0.1667, 0.6667, 0.3896], ["Si", 0.3333, 0.0, 0.3896], ["Si", 0.1667, 0.1667, 0.3896], ["Si", 0.3333, 0.5, 0.3896], ["Si", 0.5, 0.8333, 0.3896], ["Si", 0.5, 0.3333, 0.3896], ["Si", 0.6667, 0.6667, 0.3896], ["Si", 0.8333, 0.0, 0.3896], ["Si", 0.6667, 0.1667, 0.3896], ["Si", 0.8333, 0.5, 0.3896], ["Si", 0.0, 0.8333, 0.3896], ["Si", 0.0, 0.3333, 0.3896], ["C", 1.0, 0.5, 0.3774], ["C", 0.1667, 0.8333, 0.3774], ["C", 0.0, 0.0, 0.3774], ["C", 0.1667, 0.3333, 0.3774], ["C", 0.3333, 0.6667, 0.3774], ["C", 0.3333, 0.1667, 0.3774], ["C", 0.5, 0.5, 0.3774], ["C", 0.6667, 0.8333, 0.3774], ["C", 0.5, 1.0, 0.3774], ["C", 0.6667, 0.3333, 0.3774], ["C", 0.8333, 0.6667, 0.3774], ["C", 0.8333, 0.1667, 0.3774], ["Si", 1.0, 0.5, 0.3402], ["Si", 0.1667, 0.8333, 0.3402], ["Si", 0.0, 0.0, 0.3402], ["Si", 0.1667, 0.3333, 0.3402], ["Si", 0.3333, 0.6667, 0.3402], ["Si", 0.3333, 0.1667, 0.3402], ["Si", 0.5, 0.5, 0.3402], ["Si", 0.6667, 0.8333, 0.3402], ["Si", 0.5, 1.0, 0.3402], ["Si", 0.6667, 0.3333, 0.3402], ["Si", 0.8333, 0.6667, 0.3402], ["Si", 0.8333, 0.1667, 0.3402], ["C", 0.1667, 0.6667, 0.3278], ["C", 0.3333, 0.0, 0.3278], ["C", 0.1667, 0.1667, 0.3278], ["C", 0.3333, 0.5, 0.3278], ["C", 0.5, 0.8333, 0.3278], ["C", 0.5, 0.3333, 0.3278], ["C", 0.6667, 0.6667, 0.3278], ["C", 0.8333, 0.0, 0.3278], ["C", 0.6667, 0.1667, 0.3278], ["C", 0.8333, 0.5, 0.3278], ["C", 0.0, 0.8333, 0.3278], ["C", 0.0, 0.3333, 0.3278], ["H", 0.1667, 0.6667, 0.3068], ["H", 0.3333, 0.0, 0.3068], ["H", 0.1667, 0.1667, 0.3068], ["H", 0.3333, 0.5, 0.3068], ["H", 0.5, 0.8333, 0.3068], ["H", 0.5, 0.3333, 0.3068], ["H", 0.6667, 0.6667, 0.3068], ["H", 0.8333, 0.0, 0.3068], ["H", 0.6667, 0.1667, 0.3068], ["H", 0.8333, 0.5, 0.3068], ["H", 0.0, 0.8333, 0.3068], ["H", 0.0, 0.3333, 0.3068], ["Si", 0.9987, 0.5017, 0.0003], ["Si", 0.168, 0.8327, 0.9978], ["Si", 0.001, 0.0019, 0.9981], ["Si", 0.164, 0.3303, 0.0014], ["Si", 0.3289, 0.6633, 1.0], ["Si", 0.3337, 0.1666, 0.9972], ["Si", 0.4971, 0.4963, 0.0012], ["Si", 0.6651, 0.8332, 0.0062], ["Si", 0.5018, 0.0032, 0.9996], ["Si", 0.6678, 0.3364, 0.9985], ["Si", 0.8351, 0.6693, 0.9975], ["Si", 0.8302, 0.168, 0.0002], ["C", 0.1661, 0.6667, 0.0121], ["C", 0.3335, 0.9997, 0.0111], ["C", 0.1667, 0.1663, 0.0118], ["C", 0.3309, 0.4984, 0.013], ["C", 0.4969, 0.8317, 0.0121], ["C", 0.5002, 0.3325, 0.012], ["C", 0.6668, 0.6662, 0.0118], ["C", 0.8323, 0.0015, 0.0118], ["C", 0.6671, 0.1692, 0.0123], ["C", 0.8334, 0.5034, 0.0117], ["C", 0.0006, 0.8344, 0.0109], ["C", 0.9977, 0.3322, 0.0123], ["Si", 0.1662, 0.6668, 0.0491], ["Si", 0.3331, 0.0004, 0.0484], ["Si", 0.1674, 0.1661, 0.0489], ["Si", 0.3321, 0.4989, 0.0497], ["Si", 0.4986, 0.8329, 0.0499], ["Si", 0.4996, 0.3322, 0.0489], ["Si", 0.6673, 0.6661, 0.0498], ["Si", 0.8337, 0.0007, 0.0498], ["Si", 0.6666, 0.1679, 0.0491], ["Si", 0.8336, 0.5012, 0.0488], ["Si", 0.0008, 0.8333, 0.0483], ["Si", 0.9991, 0.333, 0.0495], ["C", 0.1667, 0.5, 0.0617], ["C", 0.3333, 0.8333, 0.0617], ["C", 0.1667, 1.0, 0.0617], ["C", 0.3333, 0.3333, 0.0617], ["C", 0.5, 0.6667, 0.0617], ["C", 0.5, 0.1667, 0.0617], ["C", 0.6667, 0.5, 0.0617], ["C", 0.8333, 0.8333, 0.0617], ["C", 0.6667, 1.0, 0.0617], ["C", 0.8333, 0.3333, 0.0617], ["C", 0.0, 0.6667, 0.0617], ["C", 0.0, 0.1667, 0.0617], ["Si", 0.1667, 0.5, 0.0988], ["Si", 0.3333, 0.8333, 0.0988], ["Si", 0.1667, 1.0, 0.0988], ["Si", 0.3333, 0.3333, 0.0988], ["Si", 0.5, 0.6667, 0.0988], ["Si", 0.5, 0.1667, 0.0988], ["Si", 0.6667, 0.5, 0.0988], ["Si", 0.8333, 0.8333, 0.0988], ["Si", 0.6667, 1.0, 0.0988], ["Si", 0.8333, 0.3333, 0.0988], ["Si", 0.0, 0.6667, 0.0988], ["Si", 0.0, 0.1667, 0.0988], ["C", 0.1667, 0.6667, 0.1112], ["C", 0.3333, 0.0, 0.1112], ["C", 0.1667, 0.1667, 0.1112], ["C", 0.3333, 0.5, 0.1112], ["C", 0.5, 0.8333, 0.1112], ["C", 0.5, 0.3333, 0.1112], ["C", 0.6667, 0.6667, 0.1112], ["C", 0.8333, 0.0, 0.1112], ["C", 0.6667, 0.1667, 0.1112], ["C", 0.8333, 0.5, 0.1112], ["C", 0.0, 0.8333, 0.1112], ["C", 0.0, 0.3333, 0.1112], ["Si", 0.1667, 0.6667, 0.1483], ["Si", 0.3333, 0.0, 0.1483], ["Si", 0.1667, 0.1667, 0.1483], ["Si", 0.3333, 0.5, 0.1483], ["Si", 0.5, 0.8333, 0.1483], ["Si", 0.5, 0.3333, 0.1483], ["Si", 0.6667, 0.6667, 0.1483], ["Si", 0.8333, 0.0, 0.1483], ["Si", 0.6667, 0.1667, 0.1483], ["Si", 0.8333, 0.5, 0.1483], ["Si", 0.0, 0.8333, 0.1483], ["Si", 0.0, 0.3333, 0.1483], ["C", 1.0, 0.5, 0.1605], ["C", 0.1667, 0.8333, 0.1605], ["C", 0.0, 0.0, 0.1605], ["C", 0.1667, 0.3333, 0.1605], ["C", 0.3333, 0.6667, 0.1605], ["C", 0.3333, 0.1667, 0.1605], ["C", 0.5, 0.5, 0.1605], ["C", 0.6667, 0.8333, 0.1605], ["C", 0.5, 1.0, 0.1605], ["C", 0.6667, 0.3333, 0.1605], ["C", 0.8333, 0.6667, 0.1605], ["C", 0.8333, 0.1667, 0.1605], ["Si", 1.0, 0.5, 0.1977], ["Si", 0.1667, 0.8333, 0.1977], ["Si", 0.0, 0.0, 0.1977], ["Si", 0.1667, 0.3333, 0.1977], ["Si", 0.3333, 0.6667, 0.1977], ["Si", 0.3333, 0.1667, 0.1977], ["Si", 0.5, 0.5, 0.1977], ["Si", 0.6667, 0.8333, 0.1977], ["Si", 0.5, 1.0, 0.1977], ["Si", 0.6667, 0.3333, 0.1977], ["Si", 0.8333, 0.6667, 0.1977], ["Si", 0.8333, 0.1667, 0.1977], ["C", 0.1667, 0.6667, 0.2101], ["C", 0.3333, 0.0, 0.2101], ["C", 0.1667, 0.1667, 0.2101], ["C", 0.3333, 0.5, 0.2101], ["C", 0.5, 0.8333, 0.2101], ["C", 0.5, 0.3333, 0.2101], ["C", 0.6667, 0.6667, 0.2101], ["C", 0.8333, 0.0, 0.2101], ["C", 0.6667, 0.1667, 0.2101], ["C", 0.8333, 0.5, 0.2101], ["C", 0.0, 0.8333, 0.2101], ["C", 0.0, 0.3333, 0.2101], ["H", 0.1667, 0.6667, 0.2311], ["H", 0.3333, 0.0, 0.2311], ["H", 0.1667, 0.1667, 0.2311], ["H", 0.3333, 0.5, 0.2311], ["H", 0.5, 0.8333, 0.2311], ["H", 0.5, 0.3333, 0.2311], ["H", 0.6667, 0.6667, 0.2311], ["H", 0.8333, 0.0, 0.2311], ["H", 0.6667, 0.1667, 0.2311], ["H", 0.8333, 0.5, 0.2311], ["H", 0.0, 0.8333, 0.2311], ["H", 0.0, 0.3333, 0.2311], ["O", 0.1529, 0.8143, 0.5708], ["O", 0.5839, 0.8886, 0.7079], ["O", 0.0099, 0.4419, 0.7524], ["O", 0.7522, 0.9508, 0.7821], ["O", 0.5759, 0.1189, 0.6821], ["Ca", 0.2112, 0.4506, 0.8945], ["Ca", 0.2497, 0.5382, 0.7484], ["Ca", 0.5852, 0.5427, 0.8713], ["O", 0.997, 0.6587, 0.6121], ["O", 0.0401, 0.2454, 0.6437], ["O", 0.7783, 0.2516, 0.6368], ["O", 0.6232, 0.1155, 0.9202], ["Al", 0.5803, 0.5421, 0.7623], ["Ca", 0.5118, 0.2413, 0.9363], ["O", 0.7419, 0.1804, 0.7293], ["O", 0.4499, 0.335, 0.8105], ["O", 0.2815, 0.7891, 0.6168], ["Al", 0.9115, 0.2721, 0.66], ["O", 0.5923, 0.7846, 0.8684], ["O", 0.143, 0.512, 0.6165], ["O", 0.6761, 0.502, 0.6236], ["O", 0.4818, 0.3887, 0.7403], ["Ca", 0.3526, 0.8606, 0.6995], ["O", 0.5235, 0.0035, 0.9684], ["Ca", 0.6518, 0.4839, 0.6658], ["O", 0.8399, 0.1181, 0.6816], ["O", 0.1527, 0.0323, 0.6159], ["O", 0.3372, 0.1714, 0.966], ["Ca", 0.4522, 0.206, 0.7777], ["O", 0.61, 0.6253, 0.8233], ["Ca", 0.2917, 0.1621, 0.6508], ["Ca", 0.5067, 0.3314, 0.5988], ["Al", 0.6309, 0.4761, 0.8166], ["O", 0.3343, 0.7065, 0.6666], ["Al", 0.2825, 0.9001, 0.7585], ["O", 0.0448, 0.6303, 0.8252], ["O", 0.4675, 0.6516, 0.6287], ["Al", 0.4075, 0.7756, 0.6355], ["Ca", 0.6402, 0.8386, 0.8215], ["O", 0.3506, 0.4972, 0.8597], ["Ca", 0.9748, 0.843, 0.5985], ["O", 0.7534, 0.5036, 0.7065], ["Al", 0.1456, 0.6572, 0.5928], ["Ca", 0.0992, 0.6479, 0.6499], ["Ca", 0.2116, 0.1512, 0.721], ["O", 0.3953, 0.7336, 0.8282], ["Al", 0.1882, 0.1654, 0.5904], ["O", 0.3109, 0.769, 0.7415], ["O", 0.4457, 0.5854, 0.7723], ["Ca", 0.8337, 0.4996, 0.9344], ["Ca", 0.1859, 0.6796, 0.932], ["O", 0.5655, 0.9474, 0.6386], ["Ca", 0.9469, 0.0099, 0.6526], ["O", 0.1125, 0.7639, 0.6865], ["Ca", 0.6281, 0.6513, 0.9367], ["Ca", 0.5666, 0.8275, 0.7523], ["O", 0.0167, 0.1247, 0.7442], ["Ca", 0.2546, 0.8198, 0.8153], ["Ca", 0.9836, 0.5765, 0.7156], ["O", 0.0278, 0.0261, 0.5703], ["O", 0.6638, 0.8851, 0.9371], ["O", 0.3108, 0.7066, 0.888], ["Al", 0.4317, 0.4389, 0.7091], ["Ca", 0.6142, 0.7891, 0.6706], ["O", 0.005, 0.6928, 0.9118], ["O", 0.1653, 0.8185, 0.9661], ["Ca", 0.0036, 0.294, 0.6011], ["Al", 0.5955, 0.1211, 0.6471], ["O", 0.3022, 0.6684, 0.5701], ["Al", 0.7532, 0.6723, 0.712], ["O", 0.946, 0.7838, 0.7238], ["O", 0.109, 0.8169, 0.7744], ["O", 0.9971, 0.4878, 0.9681], ["O", 0.3408, 0.0551, 0.7374], ["Ca", 0.6849, 0.9843, 0.5969], ["Ca", 0.0017, 0.282, 0.7147], ["O", 0.5683, 0.6006, 0.696], ["O", 0.9998, 0.4304, 0.679], ["Ca", 0.3325, 0.5137, 0.5934], ["O", 0.8355, 0.169, 0.5713], ["Al", 0.9982, 0.3369, 0.9535], ["O", 0.0075, 0.5033, 0.5709], ["O", 0.4276, 0.3101, 0.6867], ["O", 0.5114, 0.5063, 0.5707], ["O", 0.3245, 0.6461, 0.9679], ["O", 0.5122, 0.0002, 0.571], ["Ca", 0.8629, 0.1744, 0.7656], ["Al", 0.6688, 0.0455, 0.9472], ["Ca", 0.0173, 0.8607, 0.9423], ["O", 0.2938, 0.3109, 0.6148], ["O", 0.6952, 0.4976, 0.7826], ["O", 0.3756, 0.5216, 0.9235], ["O", 0.8073, 0.8868, 0.6208], ["Al", 0.3308, 0.4933, 0.9556], ["O", 0.2535, 0.4034, 0.713], ["Al", 0.0138, 0.8501, 0.6923], ["O", 0.1604, 0.3464, 0.9679], ["Ca", 0.5812, 0.2662, 0.7164], ["Ca", 0.2477, 0.4601, 0.6527], ["O", 0.8249, 0.6715, 0.9654], ["Ca", 0.953, 0.5822, 0.7852], ["Ca", 0.6516, 0.6751, 0.6049], ["O", 0.1668, 0.31, 0.5705], ["O", 0.4757, 0.1574, 0.6304], ["O", 0.674, 0.8178, 0.5697], ["Ca", 0.9219, 0.8905, 0.7605], ["O", 0.8308, 0.779, 0.6799], ["O", 0.6433, 0.4835, 0.912], ["Ca", 0.9381, 0.5877, 0.863], ["O", 0.9918, 0.0096, 0.9672], ["O", 0.3277, 0.1648, 0.5702], ["Al", 0.4034, 0.6845, 0.8609], ["O", 0.694, 0.6987, 0.7438], ["Ca", 0.8243, 0.4401, 0.6044], ["Al", 0.6873, 0.0707, 0.7014], ["Ca", 0.3735, 0.5006, 0.8151], ["O", 0.1162, 0.0318, 0.6832], ["O", 0.8378, 0.1767, 0.9664], ["O", 0.6763, 0.3417, 0.967], ["O", 0.405, 0.9815, 0.7852], ["O", 0.4855, 0.5018, 0.9694], ["O", 0.7222, 0.4733, 0.845], ["Ca", 0.3418, 0.9903, 0.5972], ["O", 0.0287, 0.4001, 0.922], ["Ca", 0.5485, 0.8953, 0.9011], ["O", 0.6735, 0.3453, 0.5704]]}, "definitions": "The barrier for holes is the channel's valence edge less the insulator's, and that for electrons is the insulator's conduction edge less the channel's. By our own rule, the glass's valence edge passes over one filled level for every 20 anions, which in oxides usually puts it 0.2 to 0.7 eV under the highest, and with nitrogen can put it further. Its conduction edge passes over up to as many empty levels that are spread over fewer than ten atoms.", "run_times": ["r²SCAN and HSE06 on the channel's crystal (8 atoms): 8 s on 16 vCPUs (Intel Xeon).", "melt, quench and vibrations of the glass with PET-MAD, 6 runs (116 atoms): 1,738 to 2,181 s each on 4 vCPUs (AMD EPYC, Intel Xeon).", "r²SCAN relaxation of the glass in the DFT code, 6 runs (116 atoms): 203 to 557 s each on 16 vCPUs (Intel Xeon).", "levels of the glass in the DFT code, once with HSE06 and twice with dielectric-dependent PBE0, 6 runs (116 atoms): 279 to 440 s each on 16 vCPUs (AMD EPYC, Intel Xeon).", "melt and quench of the insulator on the channel with PET-MAD, 10 runs (294 atoms): 1,070 to 1,887 s each on 16 vCPUs (AMD EPYC, Intel Xeon).", "r²SCAN relaxation of the stack in the DFT code, 10 runs (390 atoms): 226 to 689 s each on 16 vCPUs (AMD EPYC, Intel Xeon)."]}